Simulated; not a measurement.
{"formula": "EuNi5P3", "space_group": "Cmcm", "property": "Bader charges", "method": {"name": "r²SCAN, with Bader's analysis of the density", "program": "our DFT code", "known_error": "In our tests on over 100 crystals, our DFT code's and VASP's mean charges of an element differed by 0.01 e in the median, and by about 0.3 e at most, in perchlorates, where our DFT code's match a calculation with all the electrons."}, "notes": ["Sites are numbered by element in the order of the structure's list, and are given only where an element's atoms differ by 0.05 e or more.", "A Bader charge is not an oxidation state: in a salt it's usually smaller, and in an alloy it also counts how the atoms share the space.", "Our own script averages the atoms' charges, and gives any maximum of the density on a bond between two like atoms of a non-metal or metalloid to those atoms.", "Electrons between the atoms, as in an electride, count as an atom's unless the density has a maximum there.", "The remaining notes are on the crystal's structure and ground state.", "r²SCAN puts Eu's filled 4f levels too high, which narrows the gap of a compound of divalent Eu or closes it, and its volume can be 5% too small. It also binds trivalent Eu too weakly, by about 0.6 eV for each Eu atom beyond its usual error, in our test against measurement.", "r²SCAN can choose the wrong magnetic order in a metal."], "caution": "The crystal's structure or ground state is in some doubt; see the notes after the results.", "structure": {"cell": {"a": 3.573, "b": 11.609, "c": 11.422}, "sites": [["Eu", "4c", 0, 0.1614, 0.25], ["Ni", "4a", 0, 0, 0], ["Ni", "8f", 0, 0.1981, 0.5684], ["Ni", "8f", 0, 0.4493, 0.1448], ["P", "4c", 0, 0.8833, 0.25], ["P", "8f", 0, 0.3815, 0.5398]], "relaxed_in": "r²SCAN", "starting_structure": "a calculated one from the Materials Project"}, "values": {"mean_charges_e": {"Eu": 1.4, "Ni": 0.08, "P": -0.61}, "charges_of_unlike_sites_e": {"Ni1": 0.12, "Ni2": 0.09, "Ni3": 0.06}, "mean_basin_volumes_Å3": {"Eu": 17.8, "Ni": 11.0, "P": 15.3}}, "ground_state": {"method": "r²SCAN", "program": "our DFT code", "energy_above_hull_meV_per_atom": 0, "magnetic_order": "antiferromagnetic", "kind_of_order_is_decided_in_this_method": false}, "notes_on_the_results": {"notes": ["The remaining notes are on the crystal's structure and ground state.", "The magnetic order is undecided, since the lowest states are too close to rank with confidence."]}, "run_times": {"this_property": ["Our DFT code, r²SCAN single point with Bader charges (36 atoms, 240 k-points, spin-polarised): 4.6 min on 16 vCPUs (AMD EPYC)."]}}